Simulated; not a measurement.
{"formula": "Ba2SrBi2", "space_group": "Cmc2_1", "property": "effective masses", "method": {"name": "r²SCAN+rVV10 without spin–orbit coupling or phonons, as the bare bands' conductivity masses, averaged over each edge's carriers at 300 K", "program": "The DFT code and BoltzTraP2 26.3.1", "known_error": "Without spin–orbit coupling, masses in compounds of Tl, Pb, Bi, Po or At can be far off, and in our tests on two lead chalcogenides were about four times the measured ones or more."}, "notes": ["A carrier's mass is the harmonic mean over directions.", "The distance to the next band is the least at one k-point, among the states within 0.1 eV of the edge.", "Spin–orbit coupling on its heavy atoms can change the masses markedly.", "Coordinates of k are in the reciprocal axes of the conventional cell.", "The remaining notes are on the crystal's structure and ground state.", "Without spin–orbit coupling, the gap in r²SCAN+rVV10 of a compound of Pb, Bi or Po can be far wider than the real one, as it is in PbTe and Bi₂Te₃.", "With spin–orbit coupling a gap in r²SCAN+rVV10 is usually too narrow, so it needn't be nearer the real one than the gap without."], "values": {"electron_mass_mₑ": 0.37, "electron_masses_by_direction_mₑ": {"along a": 0.2, "along c": 0.58, "along b": 0.71}, "electron_density_of_states_mass_mₑ": 0.41, "effective_density_of_conduction_states_at_300_K_per_cm3": 6.5e+18, "conduction_bottom_at": "zone-boundary point k = (0, 1, 0)", "distance_to_the_next_conduction_band_eV": 0.61, "hole_mass_mₑ": 0.74, "hole_masses_by_direction_mₑ": {"along c": 0.5, "along a": 0.64, "along b": 2.1}, "hole_density_of_states_mass_mₑ": 0.84, "effective_density_of_valence_states_at_300_K_per_cm3": 1.9e+19, "valence_top_at": "Γ", "distance_to_the_next_valence_band_eV": 0.0}, "structure": {"cell": {"a": 5.279, "b": 19.91, "c": 8.606}, "sites": [["Ba", "4a", 0, 0.0363, 0], ["Ba", "4a", 0, 0.2001, 0.3322], ["Sr", "4a", 0, 0.4014, 0.1591], ["Bi", "4a", 0, 0.1819, 0.7616], ["Bi", "4a", 0, 0.4365, 0.7822]], "relaxed_in": "r²SCAN+rVV10", "starting_structure": "a calculated one from the Alexandria database"}, "ground_state": {"method": "r²SCAN+rVV10", "program": "dft", "energy_above_hull_meV_per_atom": 34, "magnetic_order": "none"}, "run_times": {"this_property": ["r²SCAN+rVV10 single point with band energies, 6 runs (10 atoms, 24 k-points): from 13 s (bands at 34 k-points) to 45 s (bands at 320 k-points) on 16 vCPUs (AMD EPYC), summing to 2.6 min.", "BoltzTraP2, band interpolation and Boltzmann transport (10 atoms, 6 bands, 394 irreducible k-points): 11 s on 4 vCPUs (AMD EPYC).", "Together these used 42 vCPU-minutes."]}}